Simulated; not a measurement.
{"step": "N2O* → N2* + O*", "covered_by": "CH3*, 6 in the cell, or 5.9 a nm²", "face": "Ru(0001)", "about": "Part of a network of reactions for the thermal atomic layer deposition of Ru on itself. The slab was cut from the crystal at rev-vdW-DF2's lattice (a = 2.711, c = 4.276 Å), and is 6.4 Å thick, with its lowest 50% of atoms held. In rev-vdW-DF2's tests of this slab with Cl, CO and an adatom, a finer k-mesh than the energies' moved an energy of adsorption by up to 0.01 eV (0.5%), a wider cell (where the site was the same) by 0.01 eV (0.6%), and more held layers by 0.07 eV (3.3%), where the percentages are of those energies' mean size.", "method": "Plane-wave PAW DFT in our DFT code. rev-vdW-DF2 made the structures and vibrations, from starts that learned potentials proposed, and r²SCAN+rVV10, optB88-vdW and RPBE are single points on those structures. optB88-vdW is close kin to rev-vdW-DF2, so their agreement shows little. RPBE has no dispersion, so it binds large fragments too weakly, to the slab and to each other. A star marks what is adsorbed. Energies are electronic, with no zero-point energy unless they say so. PET-MAD ran with D3 dispersion. The slab is Ru64, with its lowest 32 atoms held, in a cell of 1.02 nm² by 22.5 Å, with a dipole correction. Its k-mesh is 2×2 shifted for structures and 3×3 shifted for energies, which are extrapolated from a Gaussian smearing of 0.2 eV. Each energy had a search for lower electronic states. rev-vdW-DF2's also tested for a magnet, and the other methods have spin only where it found one. In a bond or a structure the slab's atoms are marked (s) and the layer's (l), and z is from the slab's highest atom under the layer alone. Atoms count as bonded within 1.22 times the sum of their covalent radii plus 0.1 Å, and hollows of different stacking aren't told apart. Wavenumbers are with the slab held still, so by the reduced mass the stretch of a bond to one of its atoms is too low, by up to about half where that atom is much the lighter. The layer is held still too, so the stretch of a heavy atom's bond to one of its light atoms can be several times too low. The layer's copies are spectators, and whatever the equation names is added to them. Every structure has that same count, which stay whole on the slab but are arranged anew, and its energy is taken against the layer alone, as its own search arranged it, which needn't be the lowest way. What is added can squeeze the spectators into the rest of a small cell, which can cost more than on a wide face at this coverage. Only a metal atom that is added, bare or in a complex, may bond to spectators, and not if one of its ligands is their like. Any other bond to one counts as another species, and so as another step. Whether such a layer would form, or last at a process's temperature, isn't tested here. Each reactant and product is at its lowest found, in a cell of its own with the whole layer. But N2O* was sought by landing the free molecule, so a lower form may lie behind a barrier. A path may pass through such a form, and the values still count from the given one.", "the_layer_alone_in_rev-vdW-DF2": {"copies_by_their_bonds": {"C to 3 Ru": 4, "C to 2 Ru": 2}}, "search": "The learned potential PET-MAD began 18 scans and 40 guesses with the bonds half made, tried tops in 64 further arrangements of the spectators, and refined the lowest. DFT tried 3 of its lowest paths, and a lower one may exist. Moves between sites, of the spectators too, are taken to be faster than the step.", "known_errors": ["Against 15 barriers of small molecules on Ru, Rh, Ir and NiAl, derived from measurements (three are those of functionals that match molecular beams, one of them RPBE), the mean absolute error was 0.41 eV (46% of the mean size) in rev-vdW-DF2, 0.50 (55%) in r²SCAN+rVV10, 0.35 (39%) in optB88-vdW and 0.16 (18%) in RPBE. On average rev-vdW-DF2 put the 7 from the gas 0.56 eV (77%) too low, the 5 splittings on the surface 0.29 eV (31%) too low and the 3 recombinations 0.28 eV (22%) too high. In rev-vdW-DF2, 29 differences between them of over 0.2 eV (0.87 on average) were 58% off, and 86% had the right sign. So rev-vdW-DF2 missed our pass mark (0.2 eV and 25%, with differences under 50% off and 85% right in sign). RPBE met it. Trends between faces are barely tested. No measured case had a halogen, a precursor or a large ligand, or was on Mo or a silicide.", "That check is of clean faces. Among spectators only two values were checked, water's binding among O on Ru and CO's barrier to burning among O on Rh (with 0.44 of a layer, against the measured 0.5), and the mean absolute error was 0.18 eV (20% of the mean size) in rev-vdW-DF2, 0.33 (37%) in r²SCAN+rVV10, 0.18 (21%) in optB88-vdW and 0.27 (30%) in RPBE. These are too few for a pass.", "A lower arrangement may exist. A fragment that is no step's reactant has seldom had such a start.", "Of 161 random states and tops on covered faces, a search twice as long from another seed found one lower by over 0.1 eV for 29 (18%), by 1.12 eV at most, and only a higher one for 25. It found one for 1 of the 2 that had none.", "In 14 random cases with no spin in the narrower cells, VASP's r²SCAN+rVV10 gave the saddles' heights over their two ends within 0.008 eV of this program's on average (1.0% of their mean size), and 0.04 eV at worst."], "outcome": "On the lowest proposed path DFT found no saddle, and its start relaxed straight to the products. The top is no stationary point: DFT relaxed it with its reacting coordinates held where PET-MAD's path was highest, and with springs on any other bond within the adsorbate that was about to part.", "reaction_energy_eV": {"covered": {"rev-vdW-DF2": -2.87, "r²SCAN+rVV10": -3.06, "optB88-vdW": -2.96, "RPBE": -2.98, "range": "0.19 eV, 6% of their mean size (0.19 eV without RPBE)", "signs": "agree"}, "clean": {"rev-vdW-DF2": -2.83, "r²SCAN+rVV10": -2.99, "optB88-vdW": -2.95, "RPBE": -3.04}}, "entrance": "PET-MAD pressed the molecule through the layer onto the slab and lifted it off in several ways, and DFT relaxed only the highest point of the lowest one or two, with the height of its centre held and springs that keep its bonds from stretching far, which can raise it. A point whose layer then moved by over 0.8 Å is passed over, so the easiest way in may be lower. It lay 4.5 Å from the slab, and at -0.12 eV against the free molecule in rev-vdW-DF2. So no clear barrier over the gas was seen, but the potential may hide one further in.", "in_rev-vdW-DF2": {"apart": {"N2O*": "N to 1 Ru; O to 1 Ru", "N2*": "N to 1 Ru", "O*": "O to 3 Ru"}, "along_the_path": {"top": {"eV_against_the_top_on_the_structures_mesh": 0.0, "parting_N2–O3_Å": 1.48, "bonded": "N to 1 Ru; O to 1 Ru"}, "after": {"eV_against_the_top_on_the_structures_mesh": -1.48, "parting_N2–O3_Å": 3.1, "bonded": "N to 1 Ru; O to 1 Ru"}}, "at_the_top": {"bonds_to_the_slab_Å": {"N1–Ru(s)": [1.96], "O3–Ru(s)": [1.97]}, "own_bonds_Å": {"N1–N2": 1.2, "N2–O3": 1.48}, "bader_charge_e": -0.94, "bader_charges_e": {"N1": -0.38, "N2": 0.07, "O3": -0.63}, "work_function_eV": {"the_layer_alone": 3.84, "with_it": 4.71}, "wavenumbers_cm-1": "300i 122 157 191 363 372 444 644 1552", "to_the_nearest_spectators_Å": ["N1–H(l) 2.43", "N2–H(l) 2.64", "N2–H(l) 2.97"], "structure_Å": "N1 0.00 0.00 1.96; N2 0.97 0.05 2.67; O3 2.27 0.17 1.98; Ru(s) -0.34 0.07 0.04; Ru(s) 2.34 0.08 0.01; H(l) -1.03 2.11 2.58; H(l) 1.50 -2.48 2.10; H(l) 1.03 2.96 2.11"}}, "notes": ["Where a top lies below the reactants or the products, the barrier is only the rise to the higher of those."], "doubts": ["Some of these results are doubtful; see the notes after them."], "notes_on_the_results": {"doubts": ["In rev-vdW-DF2 2 of 5 starts of N2O* on the clean face didn't stay as they were. The lowest of those became N2* + O*, 2.79 eV below the given state, which may be short-lived."]}, "run_times": ["a search for a fragment's layers with the learned potential PET-MAD (120 atoms): 2,572 s on 16 vCPUs (AMD EPYC).", "anneals by molecular dynamics, and relaxations with a learned potential, and not DFT (88 atoms): 100 s on one shared H100.", "relaxations with a learned potential, and not DFT (88 atoms): 2 s on one shared H100.", "rev-vdW-DF2 relaxation of a slab in our DFT code, 4 runs (88 atoms): 51 to 123 s each on 16 vCPUs (AMD EPYC).", "rev-vdW-DF2 single point on a slab in our DFT code, with a search for lower electronic states, 3 runs (88 to 91 atoms): 33 to 274 s each on 16 vCPUs (AMD EPYC).", "a search for a fragment's poses with the learned potential PET-MAD (67 atoms): 562 s on 16 vCPUs (AMD EPYC).", "a search for a step's saddles with the learned potential PET-MAD, 2 runs (67 to 91 atoms): 1,170 to 1,488 s each on 16 vCPUs (AMD EPYC).", "a search for a fragment's poses among spectators with the learned potential PET-MAD (91 atoms): 819 s on 16 vCPUs (Intel Xeon).", "rev-vdW-DF2 search for a saddle and its ends in our DFT code, with the learned potential PET-MAD choosing the steps (91 atoms): 1,060 s on 16 vCPUs (AMD EPYC).", "r²SCAN+rVV10 single point on a slab in our DFT code, with a search for lower electronic states, 2 runs (88 to 91 atoms): 124 to 140 s each on 16 vCPUs (AMD EPYC).", "optB88-vdW single point on a slab in our DFT code, with a search for lower electronic states, 2 runs (88 to 91 atoms): 43 to 49 s each on 16 vCPUs (AMD EPYC).", "RPBE single point on a slab in our DFT code, with a search for lower electronic states, 2 runs (88 to 91 atoms): 45 to 108 s each on 16 vCPUs (AMD EPYC, Intel Xeon).", "rev-vdW-DF2 force constants of an adsorbate by finite differences in our DFT code (91 atoms): 620 s on 16 vCPUs (Intel Xeon)."]}